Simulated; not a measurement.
{"formula": "DyI2Cl", "space_group": "C2/m", "property": "refractive index and optical absorption", "method": {"name": "r²SCAN+rVV10 by independent particles, moved to HSE06's gap, without excitons, local fields, phonons or spin–orbit coupling", "program": "our DFT code", "known_error": "We have no test with 4f electrons held in the core, and in our tests on 54 other crystals with direct gaps over 1.2 eV, it missed the refractive index measured below the gap by 3% on average."}, "notes": ["Local fields would lower the index and the absorption most for light polarised perpendicular to its layers. In our tests on four layered semiconductors, that index less the one within the layers was 0.2 to 0.6 too high, so a large birefringence may be half the real one, and a small one many times too small or of the wrong sign. If p, d or f levels of I form a band edge, spin–orbit coupling mixes them, which can brighten a weak or forbidden transition, though not one that parity forbids, and can shrink the spread between polarisations. The 4f electrons of Dy are held in the core, so every transition from or to them is missing, and the real crystal can absorb light below these onsets.", "The onsets share the error of HSE06's gap. In our tests on six semiconductors with 4f electrons in the core, HSE06's gap was narrower than the measured one, mostly an edge of absorption, by 0.35 eV on average and by up to 0.6.", "Coordinates of k are in the reciprocal axes of the conventional cell.", "The remaining notes are on the crystal's structure and ground state.", "Dy is calculated as trivalent, with its 4f electrons held in the core, so their moment and levels are left out. Its PAW file is pslibrary's, regenerated with an added f projector that was set by agreement with VASP.", "The gap in r²SCAN+rVV10 is usually too narrow, but the 4f levels that are left out, above all Pr's and Tb's, can really lie inside a wide gap, and make the real one narrower still.", "With spin–orbit coupling a gap in r²SCAN+rVV10 is usually too narrow, so it needn't be nearer the real one than the gap without.", "The ground state's values with spin–orbit coupling are our DFT code's without it, plus the changes that VASP finds in r²SCAN, since our DFT code can't add it with our PAW files that hold 4f electrons in the core."], "caution": "Some of these results are doubtful; see the notes after them.", "values": {"refractive_index_at_long_wavelengths": 1.96, "electronic_permittivity": 3.82, "refractive_index_at_589_nm": 2.02, "refractive_index_at_589_nm_by_polarisation": {"at 46° from c": 1.98, "along b": 2.0, "at 27° from a": 2.09}, "birefringence_at_long_wavelengths": 0.098, "birefringence_at_589_nm": 0.119, "abbe_number": 19, "onset_of_direct_absorption_at_1_per_μm_eV": 4.16, "onset_above_band_gap_eV": 0.37, "onset_of_direct_absorption_at_10_per_μm_eV": 4.36, "direct_absorption_at_589_nm_per_μm": 0, "efficiency_of_an_ideal_solar_cell_0.5_μm_thick_by_direct_absorption_percent": 0.0}, "structure": {"cell": {"a": 7.473, "b": 12.309, "c": 7.284, "beta": 108.61}, "sites": [["Dy", "4g", 0, 0.1609, 0], ["I", "8j", 0.249, 0.1688, 0.7462], ["Cl", "4i", 0.1931, 0, 0.2127]], "relaxed_in": "r²SCAN+rVV10", "starting_structure": "a calculated one, made by putting other elements into a structure from the Materials Project or the Crystallography Open Database and relaxing it with the learned potential PET-OMat"}, "ground_state": {"method": "r²SCAN+rVV10", "program": "our DFT code", "energy_above_hull_meV_per_atom": 29, "magnetic_order_without_4f_moments": "none"}, "notes_on_the_results": {"notes": ["Every transition is moved up by 0.61 eV, which makes the least direct gap 3.92 eV, as in HSE06. The band gap in HSE06 is 3.79 eV, and without phonons nothing is absorbed between the two.", "The transition across r²SCAN+rVV10's least direct gap, at the zone-boundary point k = (0, 1, 0), is forbidden or nearly so: its Kane energy 2|p|²/m is under 0.01 eV. The first transition at that point whose mean Kane energy is 1 eV or more lies 0.28 eV higher.", "Some polarisation reaches 1 per μm at 4.12 eV, and at 4.34 eV all of them do, a spread of 0.22 eV. The first polarisation lies at 23° from c and the last along b, 90° apart.", "Up to 11 eV, the mean ε₂, smoothed by 0.1 eV, has peaks of 4.6 at 5.1 eV, 5.0 at 7.4 eV and 5.6 at 8.7 eV.", "Spin–orbit coupling, which is left out, narrows the least direct gap by an estimated 0.15 eV, and may move the onsets by as much.", "The remaining notes are on the crystal's structure and ground state.", "The ground state's band edges weren't searched for again with spin–orbit coupling, so its gap with that may be too wide."]}, "run_times": {"this_property": ["Our DFT code, HSE06 single point with band energies (8 atoms, 3×3×3 k-mesh, bands at 6 k-points): 1.7 min on 16 vCPUs (Intel Xeon).", "Our DFT code, r²SCAN+rVV10 single point with independent-particle optics (8 atoms, 63 k-points, 116 bands, k·p interpolation between the k-points): 2.5 min on 4 vCPUs (Intel Xeon).", "Our DFT code, r²SCAN+rVV10 single point with independent-particle optics (8 atoms, 63 k-points, 1 k-point for the optics, 32 empty bands): 59 s on 4 vCPUs (Intel Xeon).", "Together these used 41 vCPU-minutes."]}}